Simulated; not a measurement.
{"formula": "Np3Se4", "space_group": "I-43d", "property": "Bader charges", "method": {"name": "r²SCAN, with Bader's analysis of the density", "program": "our DFT code", "known_error": "In our tests on over 100 crystals, our DFT code's and VASP's mean charges of an element differed by 0.01 e in the median, and by about 0.3 e at most, in perchlorates, where our DFT code's match a calculation with all the electrons."}, "notes": ["A Bader charge is not an oxidation state: in a salt it's usually smaller, and in an alloy it also counts how the atoms share the space.", "Our own script averages the atoms' charges, and gives any maximum of the density on a bond between two like atoms of a non-metal or metalloid to those atoms.", "Electrons between the atoms, as in an electride, count as an atom's unless the density has a maximum there.", "The values leave out spin–orbit coupling.", "The remaining notes are on the crystal's structure and ground state.", "A partly filled 5f shell has several states in r²SCAN, and a calculation can end in one that is up to 0.1 eV per atom above the lowest, with another gap and another ranking of the magnetic orders. In our tests, r²SCAN's volumes for metals with moments on uranium, plutonium or americium ran from 6% too small to 15% too large.", "The ground state's moments on neptunium are the spins alone, without the orbital moments that spin–orbit coupling brings. The real moments on neptunium, and their order, may be quite different, and in many such metals they vanish.", "DFT can miss strong correlation in the 5f bands of neptunium, so the real states at the Fermi level may be quite different.", "r²SCAN can give a metal moments that are too large, or that the real one lacks, and can choose the wrong order."], "caution": "The crystal's structure or ground state is in some doubt; see the notes after the results.", "values": {"mean_charges_e": {"Np": 1.66, "Se": -1.24}, "mean_basin_volumes_Å3": {"Np": 21.7, "Se": 27.6}}, "structure": {"cell": {"a": 8.887}, "sites": [["Np", "12a", 0.375, 0, 0.25], ["Se", "16c", 0.0747, 0.0747, 0.0747]], "relaxed_in": "r²SCAN", "starting_structure": "a measured one from the Crystallography Open Database"}, "ground_state": {"method": "r²SCAN", "program": "our DFT code", "energy_above_hull_meV_per_atom": 16, "magnetic_order": "ferromagnetic", "kind_of_order_is_decided_in_this_method": false}, "notes_on_the_results": {"notes": ["The remaining notes are on the crystal's structure and ground state.", "The magnetic order is undecided, since an order that lay near or below parallel spins in rougher runs has no final run on this structure.", "Relaxing the crystal in its magnetic order failed or led to another order, so its structure is not its own minimum.", "A distortion to a lower symmetry shifts atoms by up to 0.06 Å, which is averaged out in the structure that is given."]}, "run_times": {"this_property": ["Our DFT code, r²SCAN single point with Bader charges, with its SCF unconverged (14 atoms, 256 k-points, spin-polarised): 11 min on 16 vCPUs (AMD EPYC).", "Our DFT code, r²SCAN single point with Bader charges (14 atoms, 256 k-points, spin-polarised): 26 min on 32 vCPUs (AMD EPYC).", "Together these used 17 vCPU-hours."]}}